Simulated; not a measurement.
{"formula": "Ca2Ni4Ge3P", "space_group": "P-4m2", "property": "relaxed structure and formation energy", "method": {"name": "r²SCAN", "program": "dft", "known_error": "On alloys and other crystals with few anions or none in our tests, it missed measured formation enthalpies by 0.05 eV per atom and volumes by 1.5% on average. Its competing phases and elements may have used any of our builds. Put on one zero, their energies agreed within 0.13 meV per atom in nine of ten, but about one magnetic run in fifty ended in another state."}, "notes": ["A learned potential took the relaxation's first steps, and DFT finished it. No distortion of lower symmetry was looked for, except any that an order of spins or orbitals brings, so the crystal may be unstable against one.", "The hull is built from a list of measured and predicted phases of these elements, in the same method. Most of those were relaxed by a learned potential and then loosely by DFT, which in a few left the potential's cell as it was.", "In our tests the cohesive energies of 22 transition metals missed by 0.4 eV per atom on average, and a compound carries its elements' errors in proportion.", "The states at the Fermi level are averaged over about 0.1 eV.", "A label such as Ni1 counts that element's sites, in the structure's order.", "Our list of phases has no other structure of this formula, so none was compared."], "values": {"formation_energy_eV_per_atom": -0.587, "energy_above_hull_meV_per_atom": 67, "cohesive_energy_eV_per_atom": 4.37, "band_gap_eV": 0.0, "states_at_fermi_level_per_eV_per_atom": 0.51, "unenhanced_sommerfeld_coefficient_mJ_per_K2_per_mol_of_atoms": 1.2, "density_g_per_cm3": 5.94, "volume_Å3_per_atom": 15.77, "magnetic_order": "none", "dimensions_of_bonding": 3, "is_polar": false, "nearest_neighbours_Å": {"Ni–Ge": 2.32, "Ni–P": 2.32, "Ca–Ge": 3.1}, "neighbours": {"Ca": "6 Ge (2 at 3.10 and 4 at 3.12 Å), 2 P at 3.10 Å and 8 Ni (4 at 3.13 and 4 at 3.16 Å) [1 more Ge at 3.64 Å]", "Ni1 and Ni2": "4 Ge at 2.37 Å, 4 Ni at 2.88 Å and 4 Ca at 3.16 Å", "Ni3": "3 Ge (2 at 2.32 and 1 at 2.43 Å), 2 P at 2.32 Å and 4 Ca at 3.13 Å", "Ge1": "4 Ni at 2.32 Å and 4 Ca at 3.10 Å", "Ge2": "5 Ni (4 at 2.37 and 1 at 2.43 Å) and 4 Ca at 3.12 Å [1 more Ca at 3.64 Å]", "P": "4 Ni at 2.32 Å and 4 Ca at 3.10 Å [distorted PNi₄Ca₄ triangular dodecahedron]"}, "shortest_distances_of_other_pairs_Å": {"Ge–Ge": 3.77}, "lowest_mixture_of_other_formulas": [{"formula": "CaNi2Ge2", "space_group": "I4/mmm", "share_of_atoms": 0.5, "formation_energy_eV_per_atom": -0.557, "structure_is_from": "the Materials Project"}, {"formula": "CaNi2GeP", "space_group": "I4mm", "share_of_atoms": 0.5, "formation_energy_eV_per_atom": -0.751, "structure_is_from": "OQMD"}], "energy_above_that_mixture_meV_per_atom": 67}, "structure": {"cell": {"a": 4.07, "c": 9.518}, "sites": [["Ca", "2g", 0, 0.5, 0.2544], ["Ni", "1a", 0, 0, 0], ["Ni", "1b", 0.5, 0.5, 0], ["Ni", "2g", 0, 0.5, 0.6174], ["Ge", "1c", 0.5, 0.5, 0.5], ["Ge", "2g", 0, 0.5, 0.8723], ["P", "1d", 0, 0, 0.5]], "relaxed_in": "r²SCAN", "before_relaxation": {"source": "a calculated one from the Alexandria database", "space_group": "P-4m2", "cell": {"a": 4.096, "c": 9.657}, "sites": [["Ca", "2g", 0, 0.5, 0.2543], ["Ni", "1a", 0, 0, 0], ["Ni", "1b", 0.5, 0.5, 0], ["Ni", "2g", 0, 0.5, 0.6199], ["Ge", "1c", 0.5, 0.5, 0.5], ["Ge", "2g", 0, 0.5, 0.8718], ["P", "1d", 0, 0, 0.5]]}}, "notes_on_the_results": {"notes": ["The formation energy is relative to fcc Ca, ferromagnetic fcc Ni, diamond Ge and black P (measured enthalpies usually start from red P or else from white P, which lies higher).", "No lower state came from starting with parallel or opposed spins."]}, "run_times": {"relaxation_and_ground_state": ["The learned potential PET-OMat, first guess at the structure, which DFT may not use (10 atoms): 10 s on 4 vCPUs (AMD EPYC).", "r²SCAN single point, 10 runs: from 14 s (10 atoms, 196 k-points, light settings) to 78 s (20 atoms, 98 k-points, spin-polarised, light settings) on 4 vCPUs (Intel Xeon), summing to 4.7 min.", "r²SCAN single point, 2 runs (20 atoms, spin-polarised, light settings): 26 s (108 k-points) and 29 s (128 k-points) on 16 vCPUs.", "r²SCAN relaxation, 2 runs (10 atoms, 5 steps): 9 s (256 k-points) and 27 s (576 k-points) on 16 vCPUs.", "r²SCAN single point with band energies (10 atoms, 294 k-points, bands at 148 k-points): 15 s on 16 vCPUs (Intel Xeon).", "Together these used 48 vCPU-minutes."]}}